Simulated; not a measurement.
{"formula": "Cu2HgSiTe3Se", "space_group": "Cm", "property": "point defect", "of": {"defect": "Al on Si's site"}, "method": {"name": "HSE06 supercell at one k-point, with the atoms held where r²SCAN+rVV10 left them after a search in PBEsol, and corrected for its size", "program": "VASP 6.6.1, with our DFT code for the band gap and the permittivities, and pydefect 0.10.1 for the correction", "known_error": "Only two deep acceptors' levels were checked, which were 0.06 and 0.13 eV deeper than measured."}, "notes": ["Charges from +1 to −1 were calculated, in a supercell of 48 atoms whose images lie 11.1 Å apart. There, at one mean-value k-point, away from Γ, VASP relaxed eight defect structures with PBEsol, and then, with r²SCAN+rVV10, the best at each charge that the defect held. A relaxation stops, often at its first step in the second functional, once it is predicted to gain under 4 meV more in the first or 8 meV in the second, and that gain is counted. One that runs out of steps may have up to 50 meV left. The size correction (after Kumagai and Oba) uses a static permittivity of 12.6 to 16.6 by axis, from our DFT code's perturbation theory with r²SCAN. That functional gives this crystal a direct gap of only 0.27 eV, so the permittivity is a rough one, from a coarse k-mesh that avoids the points of high symmetry.", "Only the nearest neighbours are listed, so longer bonds may be left out.", "A shallow level's depth isn't the hybrid's own, since the model takes its mass and permittivity from the study in r²SCAN.", "The remaining notes are on the crystal's structure and ground state.", "r²SCAN+rVV10 puts Cu's and Ag's filled d levels too high, so such a compound's gap is typically 0.6 to 1.1 eV too narrow, and can close.", "With spin–orbit coupling a gap in r²SCAN+rVV10 is usually too narrow, so it needn't be nearer the real one than the gap without."], "caution": "Some of these results are doubtful; see the notes after them.", "values": {"host_band_gap_eV": 0.7, "stable_charges": [0, -1], "transition_levels": [{"charges": "0/-1", "above_valence_band_eV": 0.02, "below_conduction_band_eV": 0.68, "kind": "shallow acceptor"}]}, "structure": {"cell": {"a": 8.51, "b": 8.543, "c": 7.121, "beta": 126.05}, "sites": [["Cu", "4b", 0, 0.2365, 0], ["Hg", "2a", 0.5011, 0, 0.4891], ["Si", "2a", 0.0069, 0, 0.4757], ["Te", "2a", 0.6368, 0, 0.2091], ["Te", "4b", 0.1328, 0.2275, 0.7585], ["Se", "2a", 0.0989, 0, 0.2275]], "relaxed_in": "r²SCAN+rVV10", "starting_structure": "a calculated one from the Open Quantum Materials Database"}, "ground_state": {"method": "r²SCAN+rVV10", "program": "our DFT code", "energy_above_hull_meV_per_atom": 23, "magnetic_order": "none"}, "notes_on_the_results": {"notes": ["VASP then ran HSE06 on two of the defect's structures and on the perfect cell, with the atoms held. Those are the states that were stable in r²SCAN or might become so, and the hybrid hasn't tested any other charge. The valence-band top is the perfect cell's highest level, moved by r²SCAN's step from its k-point to the true top, and the gap of 0.7 eV is HSE06's by our DFT code. Spin–orbit coupling is left out, and may narrow that gap by up to a few tenths of an eV.", "As the Fermi level rises through the gap, the defect's charge goes from 0 to −1. (0/−1) is shallow: no deeper state of its hole was found, and a hydrogen-like model with a calculated band mass of 0.34 free-electron masses binds it by roughly 0.021 eV. No positive state was found to be stable in the gap.", "Counting from the valence-band top, the study from r²SCAN+rVV10's energies, in the same gap, has (0/−1) shallow, about 0.021 eV from the valence-band top by a hydrogen-like model.", "At a charge of −1, it has 1 Se at 2.37 Å and 3 Te at 2.60 Å, where Si had 1 Se at 2.32 Å and 3 Te at 2.54 Å.", "In HSE06 some of the charge is in a band at a charge of 0, so that state is left out.", "These further numbers aren't settled. A state at a charge of 0 isn't counted, since some of the charge is in a band. If it is counted, then by HSE06's own states, at 0 and −1, (0/−1) lies 0.06 eV above the valence-band top. The energy of so spread a hole depends on the cell. At its one k-point, the perfect crystal's highest filled level lies 0.21 eV below the valence-band top, and the hole gains up to 0.10 eV by exchange with itself."]}, "run_times": {"this_property": ["Our DFT code, r²SCAN single point, 2 runs (8 atoms): 12 s (48 k-points) and 28 s (200 k-points) on 4 vCPUs (AMD EPYC).", "Our DFT code, r²SCAN single point with band energies (8 atoms, 5×5×5 k-mesh, bands at 172 k-points): 15 s on 16 vCPUs (AMD EPYC).", "Our DFT code, r²SCAN single point with band energies, 3 runs (8 atoms): from 11 s (100 k-points, bands at 4 k-points) to 20 s (5×5×5 k-mesh, bands at 5 k-points) on 4 vCPUs, summing to 51 s.", "Our DFT code, HSE06 single point with band energies, 2 runs (8 atoms, 75 k-points): 2.1 min (bands at 2 k-points) and 2.1 min (bands at 5 k-points) on 16 vCPUs (AMD EPYC).", "Our DFT code, HSE06 single point (8 atoms, 75 k-points): 81 s on 16 vCPUs (AMD EPYC).", "Our DFT code, r²SCAN DFPT permittivity and Born charges with their ground state (8 atoms, 45 k-points): 13 min on 4 vCPUs (Intel Xeon 6975P-C).", "Our DFT code, r²SCAN DFPT Γ-point phonons with their ground state (8 atoms, 45 k-points): 39 min on 4 vCPUs (AMD EPYC 9R45).", "pydefect, finite-size charge corrections, 8 runs: 2 to 3 s each on 4 vCPUs, summing to 23 s.", "Its runs, timed or not, include those on the perfect crystal, and the semilocal search for the defect's structures."]}}